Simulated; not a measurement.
{"formula": "Sc7Pt2S2", "space_group": "Imm2", "property": "electric field gradients and quadrupole couplings", "method": {"name": "r²SCAN", "program": "dft", "known_error": "In our tests on 74 crystals, none a known magnet or with a U, 83 quadrupole couplings lay typically 10% from the measured ones, but small ones can be far off, and in four salts with nearly degenerate d orbitals Fe's Mössbauer splittings were mostly 1.6 to 3 times too large."}, "notes": ["The gradients are for atoms at rest. Vzz is the tensor's principal value of largest size. A coupling is the size of eQVzz/h, for the isotope's tabulated quadrupole moment Q (Stone, IAEA, INDC(NDS)-0833, 2021). A site's number counts its element's sites in the structure's order.", "Spin–orbit coupling is left out, which can move the gradients at and beside Pt. In our tests it moved some heavy elements' by next to nothing, and Bi's in Bi₂Se₃ by over half.", "The gradients are those of the magnetic state, whose order, uneven filling of the orbitals or slight distortion can give a site a gradient or an asymmetry that the structure's symmetry forbids. Where it makes a site's atoms differ, the largest is given. An NQR line leaves out the hyperfine field of that order, which would split it."], "caution": "Some of these results are doubtful; see the notes after them.", "structure": {"cell": {"a": 3.635, "b": 13.852, "c": 8.605}, "sites": [["Sc", "2a", 0, 0, 0], ["Sc", "4d", 0, 0.1169, 0.4002], ["Sc", "4d", 0, 0.3214, 0.6178], ["Sc", "4d", 0, 0.3688, 0.2447], ["Pt", "4d", 0, 0.2378, 0.9166], ["S", "2a", 0, 0, 0.6466], ["S", "2b", 0, 0.5, 0.7462]], "relaxed_in": "r²SCAN", "starting_structure": "a calculated one, made by putting other elements into a structure from the Materials Project or the Crystallography Open Database and relaxing it with the learned potential PET-OMat"}, "values": {"sites": {"Sc1": {"Vzz_1e21_V_per_m2": 3.68, "asymmetry": 0.51, "Vzz_axis": "along c (towards a neighbouring S)", "isotope": "45Sc", "quadrupole_coupling_size_MHz": 19.6, "highest_NQR_line_MHz": 4.08}, "Sc2": {"Vzz_1e21_V_per_m2": 2.31, "asymmetry": 0.95, "Vzz_axis": "along c", "isotope": "45Sc", "quadrupole_coupling_size_MHz": 12.3, "highest_NQR_line_MHz": 2.37}, "Sc3": {"Vzz_1e21_V_per_m2": 3.06, "asymmetry": 0.01, "Vzz_axis": "at 68° to its shortest bond (to Pt)", "isotope": "45Sc", "quadrupole_coupling_size_MHz": 16.3, "highest_NQR_line_MHz": 3.49}, "Sc4": {"Vzz_1e21_V_per_m2": 0.49, "asymmetry": 0.19, "Vzz_axis": "at 58° to its shortest bond (to S)", "isotope": "45Sc", "quadrupole_coupling_size_MHz": 2.61, "highest_NQR_line_MHz": 0.557}, "Pt": {"Vzz_1e21_V_per_m2": null}, "S1": {"Vzz_1e21_V_per_m2": 1.94, "asymmetry": 0.74, "isotope": "33S", "quadrupole_coupling_size_MHz": 3.25, "highest_NQR_line_MHz": 1.77}, "S2": {"Vzz_1e21_V_per_m2": 0.62, "asymmetry": 0.84, "isotope": "33S", "quadrupole_coupling_size_MHz": 1.04, "highest_NQR_line_MHz": 0.58}}}, "ground_state": {"method": "r²SCAN", "program": "dft", "energy_above_hull_meV_per_atom": 33, "magnetic_order": "ferromagnetic", "kind_of_order_is_decided_in_this_method": false}, "notes_on_the_results": {"notes": ["In 10²¹ V/m², Vzz comes out as +30.1 (asymmetry 0.84) at Pt. That isn't given as a value, since it's what is left of large parts that cancel, on which our codes have disagreed.", "At S1 and S2, a coarser mesh of k-points may change the gradient by up to a quarter, or by 0.04 × 10²¹ V/m² where it is small.", "Where the asymmetry is near 1, Vzz's sign and axis say little.", "The remaining notes are on the crystal's structure and ground state.", "The magnetic order is undecided, since the lowest states are too close to rank with confidence. DFT often gives a metal weak moments that the real one lacks, so this one's may not be real."]}, "run_times": {"this_property": ["r²SCAN single point with electric field gradients, 2 runs (11 atoms, spin-polarised): 58 s (432 k-points) and 98 s (864 k-points) on 16 vCPUs (AMD EPYC)."]}}